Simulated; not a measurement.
{"formula": "BaSr2As4", "space_group": "Fdd2", "property": "band gap", "method": {"name": "HSE06, without phonons or spin–orbit coupling, but for the values that name the coupling", "program": "dft", "known_error": "In our tests on 150 semiconductors to which it gave 1 to 4 eV, HSE06 missed the measured gap by 0.3 eV on average, and was up to about 1 eV too narrow in ionic ones."}, "notes": ["HSE06's band edges were sought on its k-mesh, at points where the ground state's bands lie at or near their edges, and where its own levels pointed to a narrower gap. So a place that symmetry doesn't fix is usually taken from those bands, and is only rough.", "Coordinates of k are in the reciprocal axes of the conventional cell."], "values": {"band_gap_eV": 1.13, "gap_type": "indirect", "valence_top_at": "near k = (0, 0, 0.4)", "conduction_bottom_at": "Γ", "least_direct_gap_eV": 1.31, "least_direct_gap_at": "Γ", "band_gap_with_spin_orbit_eV": 1.11}, "structure": {"cell": {"a": 14.885, "b": 18.065, "c": 6.208}, "sites": [["Ba", "8a", 0, 0, 0], ["Sr", "16b", 0.0024, 0.166, 0.4804], ["As", "16b", 0.0819, 0.3278, 0.5015], ["As", "16b", 0.087, 0.4971, 1.0029]], "relaxed_in": "r²SCAN+rVV10", "starting_structure": "a calculated one, made by putting other elements into a structure from the Materials Project or the Crystallography Open Database and relaxing it with the learned potential PET-OMat"}, "ground_state": {"method": "r²SCAN+rVV10", "program": "dft", "energy_above_hull_meV_per_atom": 12, "band_gap_eV": 0.82, "magnetic_order": "none"}, "notes_on_the_results": {"notes": ["The gap with spin–orbit coupling is HSE06's, less the 0.02 eV that the coupling takes from the gap in r²SCAN on this structure."]}, "run_times": {"this_property": ["HSE06 single point with band energies (14 atoms, 45 k-points, bands at 7 k-points): 84 s on 16 vCPUs (AMD EPYC).", "r²SCAN single point, 2 runs (14 atoms): 13 s (24 k-points) and 37 s (96 k-points) on 4 vCPUs (AMD EPYC).", "r²SCAN single point with band energies, 2 runs (14 atoms, 75 k-points): 11 s (bands at 29 k-points) and 30 s (bands at 89 k-points) on 16 vCPUs (AMD EPYC).", "r²SCAN+SOC single point with band energies (14 atoms, 45 k-points, with a search for the band edges over many further k-points): 2.0 min on 16 vCPUs (AMD EPYC).", "Together these used 68 vCPU-minutes.", "Of these, the runs added for a study of the band edges with spin–orbit coupling (methods run: r²SCAN, r²SCAN+SOC) used 46 vCPU-minutes.", "A calculation may also rest on runs that weren't added for it."]}}